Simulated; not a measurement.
{"formula": "ZrTiC2", "space_group": "R-3m", "property": "plasma frequency and Fermi velocity", "method": {"name": "r²SCAN", "program": "The DFT code and BoltzTraP2 26.3.1", "known_error": "In our tests on 28 metals, its plasma frequencies missed the measured ones by 13% in the median and were mostly too high, most of all in the magnets Fe and FeSn, at 1.7 and 2.6 times the measured."}, "notes": ["BoltzTraP2 interpolated the bands from 1248 irreducible k-points. The sums over the Fermi surface are at 300 K, without spin–orbit coupling. The plasma frequency is Drude's, unscreened. All electrons are taken to have one mean free path λ, which isn't calculated. Correlations that make electrons heavier are left out."], "caution": "The crystal's structure or ground state is in some doubt; see the notes after the results.", "structure": {"cell": {"a": 3.209, "c": 15.635}, "sites": [["Zr", "3a", 0, 0, 0], ["Ti", "3b", 0, 0, 0.5], ["C", "6c", 0, 0, 0.2448]], "relaxed_in": "r²SCAN", "starting_structure": "a calculated one from the Materials Project"}, "values": {"plasma_frequency_eV": 3.62, "rms_fermi_velocity_1e5_m_per_s": 6.71, "resistivity_times_mean_free_path_1e-16_ohm_m2": 26.3, "lowest_plasma_frequency_eV": 3.54, "highest_plasma_frequency_eV": 3.76, "resistivity_times_mean_free_path_along_best_axis_1e-16_ohm_m2": 23.6, "resistivity_times_mean_free_path_along_worst_axis_1e-16_ohm_m2": 28.0}, "ground_state": {"method": "r²SCAN", "program": "dft", "energy_above_hull_meV_per_atom": 64, "magnetic_order": "none"}, "notes_on_the_results": {"notes": ["The plasma frequency is 3.54 eV in the ab plane and 3.76 along c, with a root mean square of 3.62. On their own k-mesh, these sums have 0.13 states per eV and atom at the Fermi level.", "The resistivity times λ is 28.0 × 10⁻¹⁶ Ω m² in the ab plane and 23.6 along c, with a harmonic mean of 26.3.", "The remaining notes are on the crystal's structure and ground state.", "Learned potentials relaxed some other structures of this formula and put them higher, and DFT didn't calculate them, so one may still be lower."]}, "run_times": {"this_property": ["r²SCAN single point with band energies, 4 runs (4 atoms, 864 k-points): from 7 s (bands at 169 k-points) to 10 s (bands at 512 k-points) on 4 vCPUs (AMD EPYC), summing to 33 s.", "r²SCAN single point with band energies (4 atoms, 864 k-points, bands at 1,248 k-points): 7 s on 16 vCPUs (AMD EPYC).", "BoltzTraP2, band interpolation and Boltzmann transport, 3 runs (4 atoms, 4 bands): from 11 s (512 irreducible k-points) to 16 s (1,248 irreducible k-points) on 4 vCPUs (AMD EPYC), summing to 40 s.", "Together these used 6.7 vCPU-minutes."]}}